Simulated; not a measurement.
{"property": "energy of a planar fault in a random alloy", "host": "Cu", "host_structure": "fcc", "alloy": "Cu(1−x)Ag(x) at x = 0.25", "fault": "intrinsic stacking fault on (1 1 1)", "series": ["The intrinsic stacking fault on (1 1 1) in fcc Cu(1−x)Ag(x)"], "definition": "The energy is the excess over the same cell before it slips, for each unit of area. It's the mean over six planes, each slipped in turn, with no atoms changing places, and so with no segregation. The alloy is taken as random, in the host's structure, and needn't be stable so.", "method": "r²SCAN, with plane waves and PAW, in a leaning periodic cell of 72 atoms with no vacuum, and one fault in its 13 Å. The cell is a special quasirandom one of our own making, with as many guests in each plane, annealed so that their pairs, and the changes in those on slipping, are near a random alloy's. Its volume and atoms were relaxed. After each slip the atoms and the cell's height relaxed again. The plane waves faded out smoothly about a cutoff of 450 eV, with Gaussian smearing of 0.2 eV, and energies are taken to zero width. It was relaxed on 3×3×2 k-points, and its energy is on 6×6×4. The DFT code's search for lower electronic states ran on each final structure, on the coarser mesh, and included magnetic ones. PBEsol and RPBE repeated every slip as single points on r²SCAN's structures, at 360 and 360 eV. The structures were scaled by 0.997 for PBEsol and 1.027 for RPBE, which brings the pure host to that functional's own volume. There is no spin–orbit coupling, and no vibration or temperature. r²SCAN took 3 such cells, from different seeds, and the energy is their mean. The other methods took the first alone, and add r²SCAN's change from that to the mean. The details below are the first's.", "known_errors": "The changes from the pure host missed their check against six measured alloys, of Cu, Ag, Ni and Ge. All fell, as measured, but five fell too far, and the median error was 91% (19 mJ/m²). In Cu that can take the energy below zero, where the measured ones stay positive. The one semiconductor was GeSi, whose measured change is within its own error. Real alloys needn't be random. Denser k-meshes moved three metallic alloys' energies by about 2 mJ/m² or less, which is up to a third of a small one. Six pure metals in this short cell were within 3 mJ/m² of their own records, which is 16% for Ag. Dilute cells from different seeds can be alike, and then understate the error. ", "fault_energy_mJ_per_m2": {"r2SCAN": 33.9, "PBEsol": 36.4, "RPBE": 26.4}, "agreement": "The methods agree on the sign. They span 10, or 31% of their mean size.", "by_cell_r2SCAN_mJ_per_m2": [34.8, 33.4, 33.4], "by_slip_mJ_per_m2": {"r2SCAN": [31.5, 35.1, 26.7, 35.8, 50.6, 28.9], "PBEsol": [34.5, 37.9, 30.1, 35.1, 51.0, 35.3], "RPBE": [25.1, 27.7, 21.1, 28.1, 39.4, 22.5]}, "standard_deviation_of_single_slips_r2SCAN_mJ_per_m2": 8.5, "at_the_fault_r2SCAN": {"on_the_coarser_mesh_mJ_per_m2": 86.4, "expansion_along_the_normal_ang": 0.02, "bonds_across_a_plane": {"Ag–Ag": {"count": 2.3, "mean_ang": 2.754}, "Ag–Cu": {"count": 13.3, "mean_ang": 2.668}, "Cu–Cu": {"count": 20.3, "mean_ang": 2.623}}}, "before_the_slip_r2SCAN": {"a_ang": 3.73, "a_over_the_host's": 1.0432, "bonds_in_the_cell": {"Ag–Ag": {"count": 26.0, "mean_ang": 2.741}, "Ag–Cu": {"count": 164.0, "mean_ang": 2.677}, "Cu–Cu": {"count": 242.0, "mean_ang": 2.604}}, "mean_bader_charges_e": {"Ag": -0.12, "Cu": 0.04}, "cell_ang": [[7.913, -4.569, 0.0], [0.0, 9.137, 0.0], [0.0, 0.0, 12.922]], "atoms_ang": ["Ag 1.249 0.767 1.131", "Ag 2.713 3.065 1.085", "Cu 4.047 0.823 1.015", "Cu 5.357 3.091 1.035", "Cu 6.641 0.819 0.973", "Cu -0.073 7.643 1.037", "Cu 1.365 5.285 1.040", "Cu 2.530 -1.632 1.148", "Cu 4.006 5.311 1.109", "Ag 5.325 -1.494 1.073", "Cu 6.551 -3.848 1.091", "Cu 0.012 3.121 1.133", "Cu 2.578 1.581 3.330", "Cu 3.997 3.859 3.298", "Ag 5.249 1.570 3.209", "Cu 6.606 3.899 3.233", "Ag 0.045 6.098 3.112", "Cu 1.218 -0.655 3.272", "Cu 2.690 5.944 3.153", "Ag 3.831 -0.769 3.222", "Cu 5.332 -3.125 3.224", "Cu 6.600 -0.848 3.257", "Cu -0.036 1.580 3.285", "Cu 1.355 3.748 3.243", "Cu -0.047 0.079 5.359", "Cu 1.359 2.227 5.371", "Cu 2.606 0.089 5.406", "Cu 3.939 2.301 5.413", "Cu 5.211 0.007 5.401", "Cu 6.496 2.360 5.387", "Ag -0.015 4.512 5.376", "Ag 1.333 6.901 5.362", "Cu 2.677 4.468 5.365", "Ag 4.016 -2.375 5.398", "Cu 5.300 4.494 5.402", "Cu 6.607 -2.365 5.365", "Cu 1.357 0.690 7.470", "Cu 2.690 3.120 7.455", "Cu 3.874 0.813 7.418", "Cu 5.164 3.098 7.568", "Ag 6.472 0.752 7.588", "Ag -0.056 7.657 7.573", "Cu 1.416 5.322 7.588", "Cu 2.655 -1.516 7.533", "Cu 3.947 5.301 7.577", "Cu 5.281 -1.624 7.505", "Cu 6.500 -3.835 7.514", "Ag 0.084 2.917 7.606", "Ag 2.572 1.669 9.606", "Cu 3.983 3.897 9.702", "Cu 5.276 1.659 9.746", "Cu 6.545 3.787 9.747", "Cu -0.017 6.099 9.726", "Cu 1.269 -0.779 9.673", "Cu 2.638 6.086 9.601", "Ag 3.978 -0.719 9.578", "Cu 5.323 -3.158 9.623", "Ag 6.664 -0.840 9.845", "Cu -0.054 1.346 9.739", "Cu 1.379 3.970 9.749", "Cu -0.084 -0.023 11.824", "Cu 1.244 2.377 11.804", "Ag 2.649 0.077 11.864", "Cu 4.038 2.366 11.816", "Cu 5.343 0.141 11.864", "Cu 6.562 2.301 11.833", "Cu 0.019 4.524 11.949", "Ag 1.276 6.805 11.834", "Cu 2.674 4.503 11.796", "Ag 4.040 -2.367 11.789", "Cu 5.320 4.514 11.857", "Cu 6.704 -2.400 11.922"]}, "run_times": ["r²SCAN relaxation of the perfect crystal, in the DFT code (1 atoms): 12 s on 8 vCPUs (AMD EPYC).", "r²SCAN relaxation and single point of the perfect alloy, in the DFT code, 3 runs (72 atoms): 596 to 611 s each on 16 vCPUs (AMD EPYC).", "r²SCAN relaxation and single point of the alloy, slipped on one plane, in the DFT code, 18 runs (72 atoms): 521 to 749 s each on 16 vCPUs (AMD EPYC).", "PBEsol search for the perfect crystal's volume, in the DFT code (1 atoms): 4 s on 8 vCPUs (AMD EPYC).", "PBEsol single points on r²SCAN's structures, in the DFT code, 7 runs (72 atoms): 165 to 197 s each on 16 vCPUs (AMD EPYC).", "RPBE search for the perfect crystal's volume, in the DFT code (1 atoms): 6 s on 8 vCPUs (AMD EPYC).", "RPBE single points on r²SCAN's structures, in the DFT code, 7 runs (72 atoms): 179 to 244 s each on 16 vCPUs (AMD EPYC)."]}